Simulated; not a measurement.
{"formula": "DyCu3Mn4O12", "space_group": "Im-3", "property": "optical response and colour of a metal", "method": {"name": "r²SCAN+U (U = 3 eV on Cu and 1.7 eV on Mn)", "program": "our DFT code", "known_error": "In our tests on 21 metals, its reflectance near 633 nm missed the measured one by 4 percentage points in the median, but by 19 to 28 in copper, TiN and AuAl₂, and in an earlier test by 38 in VN."}, "notes": ["The spectrum is that of independent particles, without local fields or spin–orbit coupling. The free electrons' damping isn't calculated, but taken as 0.1 eV. The transitions between bands are smeared by 0.1 eV, and their lifetimes, which would smooth peaks and dips, are left out.", "A reflectance is a flat surface's at normal incidence, and the colour is that of its mirror reflection in daylight. They and ε are means over polarisations. The film is free-standing and has that mean ε, and the sunlight is AM1.5G. The sphere is far smaller than the wavelength, and a value for a range is a mean over photon energy.", "These are the figures of the magnetic order that is given, and can change much with that order. The plasma energy and colour can be far off if the moments are false. The 4f electrons of Dy are held in the core, so every transition from or to them is missing.", "The lowest plasmon is taken as the first energy at which ε₁ rises through zero with an ε₂ under 2, or under 5 if that zero is sharp.", "The remaining notes are on the crystal's structure and ground state.", "Dy is calculated as trivalent, with its 4f electrons held in the core, so their moment and levels are left out. Its PAW file is pslibrary's, regenerated with an added f projector that was set by agreement with VASP.", "r²SCAN+U can choose the wrong magnetic order, or give one to a crystal that really has none."], "caution": "The crystal's structure or ground state is in some doubt; see the notes after the results.", "values": {"unscreened_plasma_energy_of_free_electrons_eV": 2.06, "lowest_plasmon_eV": null, "interband_onset_eV": null, "reflectance_percent": {"450 nm": 28, "550 nm": 22, "633 nm": 24, "650 nm": 25}, "permittivity_at_633_nm": {"ε1": 6.5, "ε2": 4.1}, "interband_ε2": {"0.5 eV": 4.4, "0.75 eV": 2.1, "1 eV": 1.5, "1.25 eV": 1.4, "1.5 eV": 1.5, "2 eV": 3.8, "3 eV": 6.1, "5 eV": 6.2}, "colour_CIELAB": {"L*": 55, "a*": 4, "b*": -8, "C*": 9}, "sunlight_absorbed_by_an_opaque_piece_percent": 75, "daylight_through_a_10_nm_film_percent": 67, "absorption_of_a_small_sphere_in_water_um2_per_um3": {"400 to 700 nm": 7.6, "700 to 1350 nm": 3.4}, "mean_interband_ε2_from_800_to_2500_nm": 1.9}, "structure": {"cell": {"a": 7.256}, "sites": [["Dy", "2a", 0, 0, 0], ["Cu", "6b", 0, 0.5, 0.5], ["Mn", "8c", 0.25, 0.25, 0.25], ["O", "24g", 0, 0.178, 0.297]], "relaxed_in": "r²SCAN+U (U = 3 eV on Cu and 1.7 eV on Mn)", "starting_structure": "a calculated one from the Materials Project"}, "ground_state": {"method": "r²SCAN+U", "program": "our DFT code", "energy_above_hull_meV_per_atom": 4, "magnetic_order_without_4f_moments": "ferrimagnetic"}, "notes_on_the_results": {"notes": ["The mean ε₁ first rises through zero at 0.83 eV, but with an ε₂ of 2.4 that is too damped to count as a plasmon. With such a loss a zero counts only if its width is under a fifth of its energy, and this one's width is 0.23 eV, which depends on the assumed damping. The mean ε has no plasmon up to 24 eV.", "Up to 8 eV, the mean ε₂ of the transitions between bands has local peaks of 4.1 at 1.9 eV and 8.0 at 4.4 eV. It is already over 1 at 0.3 eV, the lowest energy that is looked at, so no onset is given.", "Between 0.5 and 5 eV, a small sphere of it in water absorbs with its most prominent peak at 0.73 eV, where its cross-section for each volume is 22 μm² per μm³ and ε is −2.5 + 3.3i. By 5 eV that cross-section has risen further, to 57. The sphere's plasmon needs ε₁ near −3.5 and a small ε₂.", "The remaining notes are on the crystal's structure and ground state.", "The ground state's Fermi level lies about 0.6 eV above a gap of about 0.4 eV, with 1 electron between them for every 20 atoms.", "The crystal comes out as a metal with its U, which suits insulators: a U favours moments, and an order of charges or orbitals that would open a gap can be missed."]}, "run_times": {"this_property": ["Our DFT code, r²SCAN+U single point with independent-particle optics (20 atoms, 8×8×8 k-mesh, 91 empty bands, k·p interpolation between the k-points, spin-polarised): 22 min on 16 vCPUs (AMD EPYC)."]}}